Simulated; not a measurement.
{"formula": "KRuBr5", "space_group": "P-1", "property": "Mössbauer parameters", "of": {"nucleus": "99Ru"}, "method": {"name": "r²SCAN+rVV10", "program": "dft", "known_error": "In our tests its isomer shifts missed 11 measured ones by 0.06 mm/s on average, of a range of 1.9."}, "notes": ["The parameters are for atoms at rest. Velocities are for the γ ray of 89.4 keV. The coupling is eQVzz, for the excited level's tabulated quadrupole moment Q of +231 mb (Stone, IAEA, INDC(NDS)-0833, 2021). A site's number counts its element's sites in the structure's order.", "The hyperfine field rests on the calculated magnetic order, leaves out its orbital and dipolar parts, which can be as large, and isn't given as a value. In our tests on two oxides, with parallel spins, it was 0.9 and 2.9 times the measured one.", "The isomer shift is against Ru metal, from the density at the nucleus by a straight line that is fitted to the measured shifts of 11 sites. Four of those are complex ions, which we calculated in salts of our own choice. We haven't compared this nucleus's calculated couplings with measured ones.", "The gradients are those of the magnetic state, whose order, uneven filling of the orbitals or slight distortion can give a site a gradient or an asymmetry that the structure's symmetry forbids.", "The gradient at Ru depends on how its open d shell is filled, which spin–orbit coupling, left out here, can change. In our tests on four salts of Fe with nearly degenerate d orbitals, the splittings were mostly 1.6 to 3 times too large.", "Where the asymmetry is near 1, the signs and Vzz's axis say little.", "The remaining notes are on the crystal's structure and ground state.", "Without a U, the gap in r²SCAN+rVV10 of a compound with moments on an open d shell can be several times too narrow.", "r²SCAN+rVV10 can choose the wrong magnetic order, or give one to a crystal that really has none."], "caution": "The crystal's structure or ground state is in some doubt; see the notes after the results.", "values": {"sites": {"Ru1": {"isomer_shift_mm_per_s": -0.5, "quadrupole_coupling_mm_per_s": -0.94, "Vzz_1e21_V_per_m2": -12.2, "asymmetry": 0.84, "Vzz_axis": "at 66° to its shortest bond (to Br)", "contact_hyperfine_field_T": null}, "Ru2": {"isomer_shift_mm_per_s": -0.5, "quadrupole_coupling_mm_per_s": 1.03, "Vzz_1e21_V_per_m2": 13.3, "asymmetry": 0.76, "Vzz_axis": "at 25° to its shortest bond (to Br)", "contact_hyperfine_field_T": null}}, "mean_isomer_shift_mm_per_s": -0.5}, "structure": {"cell": {"a": 7.085, "b": 7.124, "c": 9.143, "alpha": 97.41, "beta": 105.91, "gamma": 110.44}, "sites": [["K", "2i", 0.2566, 0.5994, 0.3052], ["Ru", "1a", 0, 0, 0], ["Ru", "1b", 0, 0, 0.5], ["Br", "2i", 0.1745, 0.0664, 0.2941], ["Br", "2i", 0.1779, 0.7575, 0.9679], ["Br", "2i", 0.1926, 0.3821, 0.6205], ["Br", "2i", 0.3149, 0.9483, 0.6463], ["Br", "2i", 0.3207, 0.2871, 0.0154]], "relaxed_in": "r²SCAN+rVV10", "starting_structure": "a calculated one from the Alexandria database"}, "ground_state": {"method": "r²SCAN+rVV10", "program": "dft", "energy_above_hull_meV_per_atom": 31, "magnetic_order": "antiferromagnetic"}, "notes_on_the_results": {"notes": ["At Ru1 the calculation gives a contact hyperfine field of size 28.7 T.", "At Ru2 the calculation gives a contact hyperfine field of size 28.7 T.", "By Löwdin's projections, Ru1's d orbitals hold 6.77 electrons, and dxy + dx²−y² − (dxz + dyz)/2 − dz² is −0.29, with z along the axis of Vzz; Ru2's d orbitals hold 6.76 electrons, and dxy + dx²−y² − (dxz + dyz)/2 − dz² is +0.51, with z along the axis of Vzz. These counts move charge from anions to cations, so they compare only between sites with like neighbours, and to about 0.03 electron. A positive imbalance makes Vzz more positive, but uneven p orbitals, which aren't counted, often outweigh it.", "The remaining notes are on the crystal's structure and ground state.", "The crystal's relaxation began in space group C2/c with 14 atoms in the primitive cell, and didn't keep that symmetry.", "The ground state leaves out spin–orbit coupling, which is strong on Ru, and can change or remove the moments, and with them the order and any gap."]}, "run_times": {"this_property": ["r²SCAN+rVV10 single point with electric field gradients (28 atoms, 64 k-points, spin-polarised): 7.9 min on 16 vCPUs (Intel Xeon).", "r²SCAN+rVV10 single point (28 atoms, 64 k-points, spin-polarised): 4.7 min on 16 vCPUs (Intel Xeon).", "Together these used 3.4 vCPU-hours."]}}